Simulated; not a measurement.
{"formula": "Ag3Zn8Ga2", "space_group": "R-3m", "property": "plasma frequency and Fermi velocity", "method": {"name": "r²SCAN", "program": "The DFT code and BoltzTraP2 26.3.1", "known_error": "In our tests on 28 metals, its plasma frequencies missed the measured ones by 13% in the median and were mostly too high, most of all in the magnets Fe and FeSn, at 1.7 and 2.6 times the measured."}, "notes": ["BoltzTraP2 interpolated the bands from 2128 irreducible k-points. The sums over the Fermi surface are at 300 K, without spin–orbit coupling. The plasma frequency is Drude's, unscreened. All electrons are taken to have one mean free path λ, which isn't calculated. Correlations that make electrons heavier are left out."], "structure": {"cell": {"a": 5.049, "c": 28.525}, "sites": [["Ag", "3a", 0, 0, 0], ["Ag", "6c", 0, 0, 0.1825], ["Zn", "6c", 0, 0, 0.2732], ["Zn", "18h", 0.1658, 0.8342, 0.1015], ["Ga", "6c", 0, 0, 0.3575]], "relaxed_in": "r²SCAN", "starting_structure": "a calculated one from the Alexandria database"}, "values": {"plasma_frequency_eV": 5.98, "rms_fermi_velocity_1e5_m_per_s": 9.03, "resistivity_times_mean_free_path_1e-16_ohm_m2": 13.5, "lowest_plasma_frequency_eV": 5.53, "highest_plasma_frequency_eV": 6.19, "resistivity_times_mean_free_path_along_best_axis_1e-16_ohm_m2": 12.9, "resistivity_times_mean_free_path_along_worst_axis_1e-16_ohm_m2": 15.0}, "ground_state": {"method": "r²SCAN", "program": "dft", "energy_above_hull_meV_per_atom": 105, "magnetic_order": "none"}, "notes_on_the_results": {"notes": ["The plasma frequency is 6.19 eV in the ab plane and 5.53 along c, with a root mean square of 5.98. On their own k-mesh, these sums have 0.27 states per eV and atom at the Fermi level.", "The resistivity times λ is 12.9 × 10⁻¹⁶ Ω m² in the ab plane and 15.0 along c, with a harmonic mean of 13.5."]}, "run_times": {"this_property": ["r²SCAN single point with band energies, 10 runs (13 atoms, 256 k-points): from 7 s (bands at 48 k-points) to 46 s (bands at 1,064 k-points) on 16 vCPUs (Intel Xeon), summing to 4.3 min.", "BoltzTraP2, band interpolation and Boltzmann transport, 5 runs (13 atoms, 7 bands): from 21 s (48 irreducible k-points) to 61 s (2,128 irreducible k-points) on 4 vCPUs (Intel Xeon), summing to 2.8 min.", "Together these used 80 vCPU-minutes."]}}